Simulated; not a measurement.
{"formula": "BaNiRhSb2", "space_group": "I-4m2", "property": "orbital make-up of the electronic states", "method": {"name": "r²SCAN, with Löwdin's projections of the states", "program": "our DFT code", "known_error": "In our tests on 61 crystals, our DFT code and VASP agreed within 0.05 eV on a centre and 1 point on a share nine times in ten, but another choice of orbitals often changes a share by 10 to 60% of itself, and typically moves a centre by 0.1 eV, or by 0.3 for an early metal's d and 0.7 for a metal's p."}, "notes": ["Our DFT code projects the states on free atoms' orbitals, made orthogonal by Löwdin's method, and our own script averages over energy, so counts and shares are approximate.", "A shell's centre is the mean energy of the middle 80% of its filled states, over all its element's atoms, and its marks are the means around their 10% and 90% points. Its count includes its share of the bonds, so a formally empty shell has one too.", "Energies are from the Fermi level, and states are counted down to −12 eV, or −17 for Ba 5p, Sb 5s and Sb 5p. A shell may have gaps between its marks, so its centre is a mean and needn't be a level. Weight in a distant band can pull a mark far out, and the centre too.", "Densities of states are of both spins, and are converged to about 5%, except beside narrow peaks and in dips. Those at the Fermi level are averaged over about 0.1 eV, so beside a steep edge they take in its tail.", "The rest of the states lies in shells that aren't named, such as most elements' outer s, or in no orbital, as between the atoms. Most metals' empty p shells aren't projected on, so their neighbours' counts and shares take in part of that weight.", "The empty d shell of Ba is projected on for the shares, and not for the counts.", "The d shell of Ba is wide enough to take in part of the neighbours' states, so its weight at the Fermi level can be too high.", "These states are calculated without spin–orbit coupling, which would split Ba 5p and Sb 5p."], "structure": {"cell": {"a": 4.554, "c": 11.616}, "sites": [["Ba", "2a", 0, 0, 0], ["Ni", "2c", 0, 0.5, 0.25], ["Rh", "2d", 0, 0.5, 0.75], ["Sb", "4e", 0, 0, 0.3531]], "relaxed_in": "r²SCAN", "starting_structure": "a calculated one from the Alexandria database"}, "values": {"filled_shells": {"Ba 5p": {"electrons_per_atom": 6.0, "centre_eV": -13.77, "lower_mark_eV": -14.0, "upper_mark_eV": -13.2}, "Ni 3d": {"electrons_per_atom": 9.0, "centre_eV": -1.68, "lower_mark_eV": -3.0, "upper_mark_eV": -0.6}, "Rh 4d": {"electrons_per_atom": 8.6, "centre_eV": -2.5, "lower_mark_eV": -4.2, "upper_mark_eV": -0.8}, "Sb 5s": {"electrons_per_atom": 1.7, "centre_eV": -9.92, "lower_mark_eV": -10.7, "upper_mark_eV": -6.0}, "Sb 5p": {"electrons_per_atom": 3.8, "centre_eV": -3.43, "lower_mark_eV": -5.1, "upper_mark_eV": -0.8}}, "states_at_the_fermi_level_per_eV_per_atom": 0.75, "mean_states_per_eV_per_atom_in_ranges_from_the_fermi_level": {"−1.5 to 0 eV": 0.91, "−0.3 to 0 eV": 0.82, "0 to 0.3 eV": 0.7, "0 to 1.5 eV": 0.5}, "shares_at_the_fermi_level_percent": {"Sb 5p": 26, "Ni 3d": 26, "Rh 4d": 23, "Ba 5d": 17, "Sb 5s": 3, "the rest": 6}, "states_at_the_fermi_level_per_eV_per_atom_of_its_element": {"Ba 5d": 0.62, "Ni 3d": 0.96, "Rh 4d": 0.88, "Sb 5s": 0.047, "Sb 5p": 0.48}}, "ground_state": {"method": "r²SCAN", "program": "our DFT code", "energy_above_hull_meV_per_atom": 64, "magnetic_order": "none"}, "notes_on_the_results": {"notes": ["Within 1.5 eV of the Fermi level the density of states, per eV and atom and averaged over about 0.1 eV, is highest (2.67) at the lower end of that range. Within 1.5 eV of the Fermi level it is lowest (0.35) at the upper end of that range."]}, "run_times": {"this_property": ["Our DFT code, r²SCAN single point with density of states, 2 runs (5 atoms, 9×9×9 k-mesh, 16×16×16 k-mesh for the density of states): 19 to 22 s each on 16 vCPUs (AMD EPYC).", "Of these, the runs added for the analysis of the shells (methods run: r²SCAN) used 5.1 vCPU-minutes.", "Of these, the runs added for the analysis of the Fermi level (methods run: r²SCAN) used 5.9 vCPU-minutes.", "A calculation may also rest on runs that weren't added for it."]}}